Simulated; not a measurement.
{"formula": "GaAlSe3", "space_group": "Cmc2_1", "property": "Pockels effect", "method": {"name": "r²SCAN perturbation theory for χ⁽²⁾, the Raman tensors and the Born charges, and r²SCAN+rVV10 finite displacements for the vibrations at Γ, in a clamped cell at 0 K and at low optical frequency", "program": "The DFT code, with our own scripts for combining those by Veithen, Gonze and Ghosez's formula", "known_error": "In our tests on ten bulk crystals with gaps over 1.5 eV in r²SCAN, a main entry was typically 16% from the measured one and 0.6 to 1.3 times it, but three or four times off against films of AlN and GaN, and other entries were rougher."}, "notes": ["r is in Voigt's notation, with x, y and z along a, b and c. Symmetry gives the entries that aren't listed, and all change sign in the inverted crystal.", "Each largest value is over all polarisations of the light and directions of the field. The field's sense, which isn't given, is the one that makes r positive, and its parts' signs follow that.", "A field E changes the refractive index n by −n³rE/2.", "The remaining notes are on the crystal's structure and ground state.", "The gap in r²SCAN+rVV10 is typically 20 to 30% too narrow, by our tests."], "structure": {"cell": {"a": 3.782, "b": 19.548, "c": 6.189}, "sites": [["Ga", "4a", 0, 0.1206, 0], ["Al", "4a", 0, 0.3308, 0.0625], ["Se", "4a", 0, 0.1083, 0.3783], ["Se", "4a", 0, 0.2276, 0.7962], ["Se", "4a", 0, 0.4335, 0.3305]], "relaxed_in": "r²SCAN+rVV10", "starting_structure": "a calculated one from the Alexandria database"}, "values": {"largest_r_pm_per_V": 1.6, "largest_n3r_pm_per_V": 34.5, "largest_n3r_over_the_permittivity_along_the_field_pm_per_V": 2.52, "of_the_largest_r": {"light_polarised": "along c", "field": "along c", "electrons_part_pm_per_V": 0.79, "ions_part_pm_per_V": 0.81, "clamped_permittivity_along_the_field": 13.7, "vibrations_that_give_most": [{"frequency_cm-1": 192, "part_pm_per_V": 1.47, "kinetic_energy": "86% on Se and 13% on Al"}, {"frequency_cm-1": 253, "part_pm_per_V": -0.67, "kinetic_energy": "45% on Se, 27% on Ga and 27% on Al"}]}, "r_pm_per_V": {"r33": -1.6, "r23": 1.31, "r42": 0.44, "r13": 0.13, "r51": 0.05}, "electrons_parts_pm_per_V": {"r33": -0.79, "r23": 0.63, "r42": 0.45, "r13": 0.2, "r51": 0.18}, "ions_parts_pm_per_V": {"r33": -0.81, "r23": 0.67, "r42": -0.01, "r13": -0.07, "r51": -0.13}, "refractive_indices_for_light_polarised": {"along a": 2.672, "along b": 2.347, "along c": 2.785}}, "ground_state": {"method": "r²SCAN+rVV10", "program": "dft", "energy_above_hull_meV_per_atom": 15, "magnetic_order": "none"}, "notes_on_the_results": {"notes": ["The electrons' response keeps r²SCAN's own gap, which is about 2.3 eV on its k-mesh, though a mesh can miss the band edges. The cell is clamped, as above its acoustic resonances, so the part that a piezoelectric strain adds is left out.", "The product n³r is largest for about the same light and field as r.", "The ratio of n³r to the clamped permittivity along the field is largest for about the same light and field as r."]}, "run_times": {"this_property": ["r²SCAN DFPT Raman tensors and χ⁽²⁾ with their ground state (10 atoms, 48 k-points, 384-point k-mesh for the density and further k-points of its own for the field's response): 4.3 min on 16 vCPUs (Intel Xeon).", "r²SCAN+rVV10 finite-difference Γ-point phonons with their ground state (10 atoms, 60 k-points): 1.8 min on 16 vCPUs (Intel Xeon).", "r²SCAN DFPT permittivity and Born charges with their ground state (10 atoms, 60 k-points, further k-points of its own for the field's response): 19 s on 16 vCPUs (AMD EPYC).", "Together these used 1.7 vCPU-hours."]}}